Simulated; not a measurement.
{"formula": "Mg4In3Bi4", "space_group": "Immm", "property": "relaxed structure and formation energy", "method": {"name": "r²SCAN+rVV10", "program": "our DFT code"}, "notes": ["The hull is built from a list of measured and predicted phases of these elements, in the same method. Most of those were relaxed by a learned potential and then loosely by DFT, which in a few left the potential's cell as it was.", "Without spin–orbit coupling, which lowers free atoms of Tl, Pb, Bi and Po, the cohesive energy is too high.", "The states at the Fermi level are averaged over about 0.1 eV.", "A label such as In1 counts that element's sites, in the structure's order.", "The formation energy is relative to hcp Mg, fcc In and rhombohedral Bi.", "Our list of phases has no other structure of this formula, so none was compared."], "structure": {"cell": {"a": 4.641, "b": 7.64, "c": 17.32}, "sites": [["Mg", "8l", 0, 0.2558, 0.3263], ["In", "2a", 0, 0, 0], ["In", "4j", 0.5, 0, 0.403], ["Bi", "4h", 0, 0.2231, 0.5], ["Bi", "4i", 0, 0, 0.1969]], "relaxed_in": "r²SCAN+rVV10", "before_relaxation": {"source": "a calculated one from the Alexandria database", "space_group": "Immm", "cell": {"a": 4.893, "b": 7.765, "c": 16.945}, "sites": [["Mg", "8l", 0, 0.2784, 0.3261], ["In", "2a", 0, 0, 0], ["In", "4j", 0.5, 0, 0.3953], ["Bi", "4h", 0, 0.2145, 0.5], ["Bi", "4i", 0, 0, 0.2049]]}}, "values": {"formation_energy_eV_per_atom": -0.121, "energy_above_hull_meV_per_atom": 76, "cohesive_energy_eV_per_atom": 2.43, "band_gap_eV": 0.0, "states_at_fermi_level_per_eV_per_atom": 0.32, "unenhanced_sommerfeld_coefficient_mJ_per_K2_per_mol_of_atoms": 0.75, "density_g_per_cm3": 6.91, "volume_Å3_per_atom": 27.91, "magnetic_order": "none", "formation_energy_with_spin_orbit_eV_per_atom": -0.105, "band_gap_with_spin_orbit_eV": 0.0, "states_at_fermi_level_with_spin_orbit_per_eV_per_atom": 0.33, "dimensions_of_bonding": 3, "is_polar": false, "nearest_neighbours_Å": {"Mg–Bi": 2.97, "In–Bi": 3.14, "Mg–In": 3.31}, "neighbours": {"Mg": "4 Bi (1 at 2.97, 2 at 3.00 and 1 at 3.02 Å), 2 In at 3.31 Å and 2 Mg at 3.52 Å", "In1": "6 Bi (4 at 3.14 and 2 at 3.41 Å) [octahedron, angles 85 to 95°]", "In2": "4 Mg at 3.31 Å, 4 Bi at 3.33 Å and 1 In at 3.36 Å", "Bi1": "2 Mg at 3.02 Å, 6 In (2 at 3.14 and 4 at 3.33 Å) and 1 Bi at 3.41 Å", "Bi2": "6 Mg (2 at 2.97 and 4 at 3.00 Å) and 1 In at 3.41 Å"}, "lowest_mixture_of_other_formulas": [{"formula": "Mg3Bi2", "space_group": "P-3m1", "share_of_atoms": 0.606, "formation_energy_eV_per_atom": -0.31, "structure_is_from": "the Materials Project"}, {"formula": "InBi", "space_group": "F-43m", "share_of_atoms": 0.242, "formation_energy_eV_per_atom": -0.04, "structure_is_from": "the Materials Project"}, {"formula": "In", "share_of_atoms": 0.151}], "energy_above_that_mixture_meV_per_atom": 76}, "notes_on_the_results": {"notes": ["DFT reaches this structure both by itself and after a learned potential has taken the relaxation's first steps. No distortion of lower symmetry was looked for, except any that an order of spins or orbitals brings, so the crystal may be unstable against one.", "The values with spin–orbit coupling rest on a further run, with no atom moved. All the others leave it out. In our tests on six compounds, our DFT code and VASP differed by 0.01 eV per atom on average in the coupling's effect on the formation energy. The coupling's change in the states at the Fermi level is only rough, above all near a band's edge, since its tetrahedra aren't corrected for the bands' curvature.", "The InBi in the mixture lies 13 meV per atom below a measured form, which is in space group P4/nmm (COD 9008957).", "No moments survive from a start with parallel spins."], "on_the_method": {"known_error": "On compounds with a large volume per atom in our tests, it missed measured formation enthalpies by 0.06 eV per atom and volumes by 1.7% on average. Its competing phases and elements may have used any of our builds. Put on one zero, their energies agreed within 0.13 meV per atom in nine of ten, but about one magnetic run in fifty ended in another state."}}, "run_times": {"relaxation_and_ground_state": ["The learned potential PET-MAD, first guess at the structure, which DFT may not use (11 atoms): 15 s on 4 vCPUs (AMD EPYC).", "Our DFT code, r²SCAN+rVV10 single point, 3 runs (11 atoms): from 11 s (135 k-points, light settings) to 19 s (45 k-points, spin-polarised) on 4 vCPUs (AMD EPYC), summing to 48 s.", "Our DFT code, r²SCAN+rVV10 single point, 2 runs (11 atoms): 7 s (135 k-points, spin-polarised, light settings) and 10 s (384 k-points) on 16 vCPUs (AMD EPYC).", "Our DFT code, r²SCAN+rVV10 relaxation, 4 runs (11 atoms): from 7 s (48 k-points, 3 steps) to 19 s (135 k-points, 9 steps) on 16 vCPUs (AMD EPYC), summing to 53 s.", "Our DFT code, r²SCAN+rVV10 single point with band energies (11 atoms, 135 k-points, bands at 142 k-points): 13 s on 16 vCPUs (AMD EPYC).", "Our DFT code, r²SCAN+rVV10 single point with density of states (11 atoms, 80 k-points, 640-point k-mesh for the density of states): 12 s on 16 vCPUs (AMD EPYC).", "Our DFT code, r²SCAN+rVV10+SOC single point with density of states (11 atoms, 80 k-points, 640-point k-mesh for the density of states): 31 s on 16 vCPUs (AMD EPYC).", "Together these used 38 vCPU-minutes."]}}